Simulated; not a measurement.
{"formula": "NaCa2Si3O8(OH)", "space_group": "P-1", "property": "point defect", "of": {"defect": "Ho on Ca's site", "site": ["Ca", "2i", 0.3588, 0.4159, 0.1528]}, "method": {"name": "HSE06 supercell at one k-point, with the atoms held where r²SCAN left them after a search in PBEsol, and corrected for its size, with the 4f electrons of Ho held in the core, as many as Ho³⁺ has", "program": "VASP 6.6.1, with our DFT code for the band gap and the permittivities, and pydefect 0.10.1 for the correction", "known_error": "This sort of defect wasn't checked systematically, but donors' levels deeper than 0.1 eV were 0.3 eV from measured ones on average, and anion vacancies' 0.5 eV; any level at which the 4f shell of Ho gains or loses an electron is missing, and so is any charge that needs one."}, "notes": ["Charges from +1 to −1 were calculated, in a supercell of 96 atoms whose images lie 10.0 Å apart. There, at one mean-value k-point, away from Γ, VASP relaxed twelve defect structures with PBEsol, and then, with r²SCAN, the best at each charge that the defect held. A relaxation stops, often at its first step in the second functional, once it is predicted to gain under 4 meV more in the first or 8 meV in the second, and that gain is counted. One that runs out of steps may have up to 50 meV left. The size correction (after Kumagai and Oba) uses a static permittivity of 5.9 to 8.0 by axis. Of two sites it is on the one that is lowest at a charge of +1, by 0.02 eV in PBEsol. Its other charges were started only there, and on another site its levels may differ.", "This Ho has its usual valence at a charge of +1, so at −1 the last electrons may be trapped on the host's atoms beside it. Only the nearest neighbours are listed, so longer bonds may be left out.", "The remaining notes are on the crystal's structure and ground state.", "The gap in r²SCAN is typically 20 to 30% too narrow, by our tests."], "caution": "Some of these results are doubtful; see the notes after them.", "values": {"host_band_gap_eV": 6.76, "stable_charges": null, "transition_levels": [{"charges": "+1/-1", "above_valence_band_eV": null, "below_conduction_band_eV": null}]}, "structure": {"cell": {"a": 7.027, "b": 7.033, "c": 7.971, "alpha": 102.44, "beta": 95.27, "gamma": 90.71}, "sites": [["Na", "2i", 0.1579, 0.2444, 0.4459], ["Ca", "2i", 0.3572, 0.9049, 0.1441], ["Ca", "2i", 0.3588, 0.4159, 0.1528], ["H", "2i", 0.032, 0.1354, 0.1639], ["Si", "2i", 0.1536, 0.5466, 0.784], ["Si", "2i", 0.1637, 0.0989, 0.7797], ["Si", "2i", 0.3552, 0.7645, 0.5486], ["O", "2i", 0.0405, 0.9946, 0.1858], ["O", "2i", 0.0431, 0.3464, 0.1808], ["O", "2i", 0.1137, 0.3085, 0.7346], ["O", "2i", 0.2256, 0.5895, 0.6022], ["O", "2i", 0.2263, 0.9644, 0.5986], ["O", "2i", 0.3224, 0.6038, 0.9388], ["O", "2i", 0.3267, 0.1125, 0.936], ["O", "2i", 0.3746, 0.7132, 0.3458], ["O", "2i", 0.4461, 0.2028, 0.3296]], "relaxed_in": "r²SCAN", "starting_structure": "a measured one from the Crystallography Open Database"}, "ground_state": {"method": "r²SCAN", "program": "our DFT code", "energy_above_hull_meV_per_atom": 0, "magnetic_order": "none"}, "notes_on_the_results": {"notes": ["VASP then ran HSE06 on two of the defect's structures and on the perfect cell, with the atoms held. Those are the states that were stable in r²SCAN or might become so, and the hybrid hasn't tested any other charge. The valence-band top is the perfect cell's highest level, moved by r²SCAN's step from its k-point to the true top, and the gap of 6.8 eV is HSE06's by our DFT code.", "As the Fermi level rises through the gap, the defect's charge seems to go from +1 to −1. (+1/−1) isn't settled: at a charge of 0, the search for a trapped electron found only one that has at most a quarter of its orbital on any one atom, and whose depth this method can't give. Such a carrier can still be a small polaron that one atom shares with its neighbours. By r²SCAN or r²SCAN+rVV10, with the self-interaction taken out, most that we examined had over two thirds of their orbital on seven atoms. Whatever that state's energy, the charges +1 and −1 cross 6.23 eV above the valence-band top and 0.53 eV below the conduction-band bottom, so the donor level is at least that deep. The charge of −1 may not be stable at all, since the state at a charge of 0 may lie lower.", "Counting from the valence-band top, the study from r²SCAN's energies, in the same gap, has (+1/−1) unsettled at 6.17 eV.", "At a charge of +1, it has 6 O at 2.21 to 2.34 Å, where Ca had 6 O at 2.31 to 2.43 Å. At a charge of −1, it has 6 O at 2.23 to 2.36 Å, where Ca had 6 O at 2.31 to 2.43 Å, and lies 0.3 Å off the site.", "The 4f electrons of Ho are held in the core, so any band edge, level or trapping that they would bring is left out. At a charge of −1 the extra electrons spread widely from each of the search's usual starting structures that settled in PBEsol, whose conduction band lies too low. So four distorted starting structures were relaxed again at a k-point where that band lies 0.73 eV higher. The lowest structure that kept those electrons localised was relaxed in r²SCAN at the usual k-point, and kept them there too.", "HSE06 often makes so wide a gap too narrow, by a few tenths of an eV or, in the widest, by over 2 eV, so levels may lie further from one edge or both than is given, and one just inside the true gap may be missed."]}, "run_times": {"this_property": ["Our DFT code, r²SCAN single point (32 atoms, 24 k-points): 13 s on 4 vCPUs (Intel Xeon 6975P-C).", "Our DFT code, HSE06 single point with band energies (32 atoms, 18 k-points, bands at 3 k-points): 2.7 min on 16 vCPUs (AMD EPYC).", "Our DFT code, r²SCAN single point with band energies (32 atoms, 48 k-points, bands at 4 k-points): 10 s on 16 vCPUs (AMD EPYC).", "Our DFT code, r²SCAN DFPT Γ-point phonons, permittivity and Born charges with their ground state (32 atoms, 24 k-points, further k-points of its own for the field's response): 69 s on 16 vCPUs (AMD EPYC).", "pydefect, finite-size charge corrections, 21 runs: 2 to 3 s each on 4 vCPUs (AMD EPYC), summing to 52 s.", "Its runs, timed or not, include those on the perfect crystal, and the semilocal search for the defect's structures."]}}